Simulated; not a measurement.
{"formula": "TaCr2", "space_group": "Fd-3m", "property": "phonon-limited electrical resistivity", "method": {"name": "Harmonic phonons and their coupling to the electrons by linear response in r²SCAN, without spin–orbit coupling, and then the Boltzmann equation, whose result our own script scales to the converged plasma energy", "program": "dft", "known_error": "In our tests it gave 0.35 to 1.6 times the measured resistivities of 37 compounds, and typically 0.85 times."}, "notes": ["The mesh of phonons stands for a supercell 12 Å wide. The electrons' smearing of 0.4 eV, with which the phonons were calculated, can hide a weak charge-density wave. For the sums over the Fermi surface, the phonons and their coupling were interpolated onto a much denser mesh.", "The wire is a square one along an edge of the cubic cell, whose walls scatter every electron diffusely. Wires in other directions may differ: in our two tests on cubic metals, they gave up to 7% more in NiAl, and about twice as much in ReO₃.", "Spin–orbit coupling is left out, which may matter with Ta.", "In our tests on 20 superconductors, λ in r²SCAN was typically 1.5 times the value inferred from experiment.", "The remaining notes are on the crystal's structure and ground state.", "r²SCAN puts the magnetic metals Cr, Fe and Co too low in energy beside many of their compounds, so one that has been made can seem unstable, most of all where that element is among its competing phases."], "values": {"resistivity_300K_microohm_cm": 38, "resistivity_rise_300K_percent_per_K": 0.38, "resistivity_77K_microohm_cm": 4.4, "resistivity_of_8nm_wire_along_best_of_three_axes_300K_microohm_cm": 52, "current_weighted_mean_free_path_300K_nm": 3.4, "drude_lifetime_300K_fs": 7.2, "electronic_thermal_conductivity_by_wiedemann_franz_300K_W_per_m_K": 19, "plasma_energy_eV": 4.2, "root_mean_square_fermi_speed_1e6_m_per_s": 0.32, "states_of_both_spins_at_fermi_level_per_eV_per_atom": 0.91, "electron_phonon_coupling_lambda": 0.77, "transport_electron_phonon_coupling": 0.74, "phonon_energy_below_which_half_of_the_transport_coupling_lies_meV": 22, "phonon_energy_below_which_half_of_the_resistivity_at_77K_lies_meV": 17}, "structure": {"origin_choice": 2, "cell": {"a": 6.893}, "sites": [["Ta", "8a", 0.125, 0.125, 0.125], ["Cr", "16d", 0.5, 0.5, 0.5]], "relaxed_in": "r²SCAN", "starting_structure": "a calculated one from the Materials Project"}, "ground_state": {"method": "r²SCAN", "program": "dft", "energy_above_hull_meV_per_atom": 60, "magnetic_order": "none"}, "notes_on_the_results": {"notes": ["In μΩ cm, the resistivity is 1207 times the transport coupling, λ_tr, over the square of the plasma energy in eV, times 0.92 for how fully 300 K excites the phonons, and times 0.82 for the rest: the current favours the states that scatter least, and the bands change within kT of the Fermi level. The rise with temperature and the value at 77 K are by Ziman's formula, which at 77 K lay 10 to 80% above the full Boltzmann equation in our tests.", "The mean free path isn't scaled to the converged plasma energy, and its convergence with the mesh for the Fermi surface wasn't checked. With an eighth of the points on the mesh for the Fermi surface, the resistivity comes out within 1%, and the wire's differs by under 1%. The density of states on the mesh for the Fermi surface is 10% above the converged one, so λ is probably about as much too high. The figure that is given for the states at the Fermi level is the converged one, and not the mesh's. There were 2 runs, in which the phonons' mesh, the k-points and the Fermi surface's mesh stood for supercells of the following widths. At 12, 36 and 96 Å, the Fermi surface wasn't well resolved, and λ was 0.77. The run at 12, 36 and 143 Å gave this result. The phonons' own mesh wasn't refined. At q = (0.5, 0.5, 0.5) in the reciprocal axes of the cell that is given, where a distortion would double the primitive cell, the phonons are merely interpolated, so an instability there could be missed."]}, "run_times": {"this_property": ["r²SCAN single point, 2 runs (6 atoms): 4 s (5×5×5 k-mesh) and 4 s (10×10×10 k-mesh) on 4 vCPUs (AMD EPYC).", "r²SCAN relaxation (6 atoms, 8×8×8 k-mesh, 2 steps): 3 s on 4 vCPUs (AMD EPYC).", "r²SCAN DFPT electron–phonon coupling with its ground state, Boltzmann resistivity and Eliashberg equations (6 atoms, 432 k-points, 16-point q-mesh, 8,192-point fine k- and q-mesh): 8.1 min on 16 vCPUs (AMD EPYC).", "r²SCAN DFPT electron–phonon coupling with its ground state, Boltzmann resistivity and Eliashberg equations (6 atoms, 432 k-points, 16-point q-mesh, 27,648-point fine k- and q-mesh): 9.1 min on 60 vCPUs (Intel Xeon).", "Together these used 11 vCPU-hours."]}}